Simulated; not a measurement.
{"material": "amorphous Ge₄₈In₁₁S₂₅Se₁₆", "nominal_atomic_percent": {"Ge": 48.0, "In": 11.0, "S": 25.0, "Se": 16.0}, "how_its_cells_were_made": "A learned potential (a NEP) cooled 6 melts of about 100 atoms (starting temperature 1200 K) at 0.7 K/ps, under 0.3 GPa, and another, PET-MAD, annealed them. VASP, in r²SCAN+rVV10 without spin, then relaxed each glass's atoms and volume at 0 K. The melts were cooled under a load, which was chosen to bring six trial glasses near their measured densities. So fast a quench leaves more disorder than a real glass has, and the composition may really crystallise or unmix.", "cell": "Number 5 of 6. One cell's values scatter about the glass's.", "atoms_in_the_cell": {"Ge": 47, "In": 10, "S": 25, "Se": 16}, "structure": {"method": "A learned potential's quench, last relaxed in r²SCAN+rVV10 by our DFT code.", "cubic_cell_side_angstrom": 13.287, "positions_angstrom": {"Ge": [[3.26, 8.65, 9.41], [9.64, 4.1, 6.37], [10.02, 13.18, 2.47], [10.05, 8.15, 5.2], [5.1, 4.88, 6.28], [6.63, 10.03, 1.14], [6.7, 7.03, 8.61], [3.37, 4.64, 8.03], [6.29, 2.02, 12.86], [11.36, 0.14, 10.89], [9.32, 3.9, 3.79], [1.7, 9.4, 2.18], [11.17, 9.41, 8.43], [9.63, 3.02, 8.76], [12.34, 13.13, 3.29], [12.96, 11.12, 1.93], [3.48, 12.19, 3.01], [12.43, 3.38, 11.69], [4.09, 9.87, 5.34], [6.27, 1.07, 2.78], [6.87, 9.14, 7.32], [6.2, 11.77, 10.52], [12.62, 10.04, 6.55], [2.25, 7.48, 4.03], [10.96, 0.94, 8.54], [11.84, 11.03, 10.19], [7.59, 3.53, 10.26], [6.74, 5.9, 0.78], [11.44, 11.83, 5.15], [8.98, 10.46, 7.83], [5.03, 10.33, 8.7], [4.37, 6.47, 9.36], [11.59, 7.01, 9.32], [8.42, 4.64, 12.56], [2.24, 1.39, 12.17], [5.77, 6.45, 4.44], [12.52, 6.12, 5.8], [0.43, 1.84, 3.93], [0.73, 1.17, 0.85], [4.87, 3.23, 3.01], [8.55, 1.46, 3.66], [4.28, 6.71, 0.38], [9.95, 12.61, 6.93], [10.99, 10.02, 0.91], [0.95, 4.82, 1.69], [12.76, 2.12, 7.21], [1.49, 9.84, 8.0]], "In": [[3.65, 3.55, 11.61], [13.23, 7.34, 11.53], [2.31, 0.87, 8.65], [5.79, 0.37, 7.21], [11.39, 3.45, 1.47], [2.05, 11.17, 12.01], [0.65, 4.23, 8.41], [8.35, 9.02, 11.57], [10.6, 7.47, 1.39], [9.51, 0.57, 13.07]], "S": [[11.61, 3.07, 5.49], [3.13, 4.67, 0.74], [7.65, 1.29, 11.1], [10.27, 6.35, 6.85], [8.5, 11.12, 9.97], [11.39, 4.18, 9.69], [6.99, 4.94, 3.07], [11.64, 9.53, 11.98], [12.69, 8.42, 4.99], [0.88, 0.82, 6.01], [3.49, 13.04, 11.26], [10.24, 6.52, 3.59], [4.47, 7.5, 2.98], [4.98, 5.7, 11.39], [7.1, 5.2, 7.34], [0.26, 6.71, 7.95], [7.89, 7.86, 0.88], [10.5, 5.53, 13.07], [2.1, 10.9, 4.23], [8.3, 2.81, 0.76], [3.02, 7.97, 6.22], [0.76, 11.39, 9.69], [0.17, 1.37, 10.81], [6.27, 0.05, 0.74], [0.19, 12.31, 0.03]], "Se": [[2.59, 1.09, 2.66], [5.81, 9.69, 12.01], [5.56, 12.43, 4.15], [8.49, 6.83, 10.2], [0.18, 7.11, 0.99], [8.89, 10.96, 0.09], [3.34, 11.43, 7.31], [3.64, 10.87, 1.08], [5.25, 2.67, 5.4], [1.76, 5.11, 4.03], [4.54, 2.81, 9.09], [2.44, 8.61, 11.7], [9.65, 11.01, 3.63], [8.34, 0.86, 6.05], [1.2, 4.73, 11.0], [7.18, 8.36, 5.02]]}}, "density": {"method": "The volume that VASP's r²SCAN+rVV10 gave after the learned potential's quench.", "known_error": "It was about 4% under the measured density in 32 chalcogenide glasses and films.", "g_per_cm3": 4.69}, "thermal_conductivity": {"method": "Calculated by the harmonic theory of Allen and Feldman, in r²SCAN+rVV10 without spin, by our plane-wave PAW DFT code. That relaxed the cell's atoms again at its volume, to 0.003 eV/Å, and found its force constants by perturbation theory, at 300 eV and Γ. They were interpolated to 4×4×4 wavevectors. The long-ranged forces of the Born charges are left out in this cell, where the filled and empty levels at that k-point, which may be a defect's, lie within 0.5 eV, and the levels there are smeared by 0.05 eV. A mode's diffusivity sums its couplings to the others by the heat flux, and we gave that sum's delta function a Gaussian's standard deviation of 0.48 meV, which is four spacings of the lower half of the modes. The modes have Bose–Einstein statistics, and the structure is frozen at every temperature. Anharmonicity, the long free paths of sound waves, any electrons' heat and a film's interfaces are left out.", "known_error": "It usually reads low, and it failed its check on changes. For about 35 chalcogenide glasses and films at room temperature, it gave a median of about 0.75 of the measured value, and 0.6 to 1.15 for eight in ten. Most bulk selenides read about 0.7, as did Ge₂Sb₂Te₅, the best-measured film, while one laboratory's films and two Te-rich glasses mostly read high. It followed the changes among bulk Ge–Ga–Se glasses, but among like tellurides it did worse than assuming none. Other temperatures are unchecked, and many such glasses soften or crystallise below 600 K.", "cautions": ["Some of these results are doubtful; see the notes after them."], "at_300_k_w_per_m_k": 0.255, "along_x_y_and_z_at_300_k_w_per_m_k": [0.255, 0.237, 0.271], "by_temperature_w_per_m_k": {"100 K": 0.216, "150 K": 0.238, "200 K": 0.247, "250 K": 0.252, "300 K": 0.255, "400 K": 0.257, "500 K": 0.259, "600 K": 0.26}, "notes_on_the_results": {"cautions": ["In this cell, some interpolated modes away from Γ are imaginary, and are left out."]}}, "run_times": ["r²SCAN+rVV10 relaxation, perturbation theory and Allen–Feldman sums in our DFT code (98 atoms): 533 s on 16 vCPUs (AMD EPYC)."]}